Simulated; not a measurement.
{"material": "amorphous Pb₃₆Zr₃₄Al₃₀ oxide", "nominal_atomic_percent": {"Al": 12.05, "O": 59.84, "Pb": 14.46, "Zr": 13.65}, "how_its_cells_were_made": "The learned potential PET-MAD-S 1.6 cooled 6 melts of about 100 atoms (starting temperature 4000 to 4400 K) at 89 to 98 K/ps, with its pressure corrected to DFT's, to 45% of their starting temperature, and then to 300 K in a few ps. VASP, in r²SCAN+rVV10 without spin, then relaxed each glass's atoms and volume at 0 K. Springs kept the hot anions from pairing. So fast a quench leaves more disorder than a real glass has, and the composition may really crystallise or unmix.", "cells": 6, "density": {"method": "The volume that VASP's r²SCAN+rVV10 gave after the learned potential's quench.", "known_error": "It was 4% from the measured density (root mean square) in 45 oxide glasses and dense films.", "g_per_cm3": 6.14}, "thermal_conductivity": {"method": "Calculated by the harmonic theory of Allen and Feldman, in r²SCAN+rVV10 without spin, by our plane-wave PAW DFT code. That relaxed each cell's atoms again at its volume, to 0.003 eV/Å, and found its force constants by perturbation theory, at 500 eV and Γ. They were interpolated to 4×4×4 wavevectors, with the long-ranged forces of the Born charges. A mode's diffusivity sums its couplings to the others by the heat flux, and we gave that sum's delta function a Gaussian's standard deviation of 1 to 1.1 meV, which is four spacings of the lower half of the modes. The modes have Bose–Einstein statistics, and the structure is frozen at every temperature. Anharmonicity, the long free paths of sound waves, any electrons' heat and a film's interfaces are left out.", "known_error": "It usually reads low, and it failed its check on films. For about 55 bulk oxide glasses at room temperature, it gave a median 0.8 of the measured value, and 0.65 to 1.1 for eight in ten. About a quarter of those were measured as diffusivities, which we multiplied by our own heat capacities. For 19 oxide and nitride films the median was 0.8 too, but that range was 0.5 to 1.6, and it predicted the changes between one laboratory's films no better than assuming none. In–Zn and In–Ga–Zn oxides read 0.45 to 0.75, and no oxide of Hf or Zr could be checked. Other temperatures are nearly unchecked, and the cold values can be much lower still, as Si₃N₄'s was at 100 K.", "numerical_tests": "In tests on three to fourteen oxide cells each, other k-points, a higher cutoff or HSE06 moved the value at 300 K by under 2%. Twice the atoms moved Al₂O₃'s by 2%, and SiO₂'s by −1 ± 8%. VASP's force constants, with our own sum, agreed within 3% in two cells.", "at_300_k_w_per_m_k": 0.643, "its_standard_error_over_the_cells": 0.02, "by_cell_at_300_k_w_per_m_k": {"1": 0.625, "2": 0.655, "3": 0.661, "4": 0.572, "5": 0.663, "6": 0.68}, "thermal_diffusivity_at_300_k_mm2_per_s": 0.303, "by_temperature_w_per_m_k": {"100 K": 0.312, "150 K": 0.44, "200 K": 0.532, "250 K": 0.597, "300 K": 0.643, "400 K": 0.699, "500 K": 0.73, "600 K": 0.748}}, "minimum_thermal_conductivity": {"method": "Cahill and Pohl's formula, for comparison, with the speeds of sound from Voigt's averages of VASP's r²SCAN+rVV10 elastic constants. For those a learned potential proposed how the ions follow a strain.", "known_error": "For about 75 oxides and nitrides, the value at 300 K was a median 1.0 times the measured one, and 0.7 to 1.6 for eight in ten. Such cells' Young's moduli average about a fifth under the measured ones, so the speeds are probably a tenth low.", "longitudinal_and_transverse_speeds_km_per_s": [4.09, 2.19], "at_300_k_w_per_m_k": 0.72, "at_high_temperature_w_per_m_k": 0.78}, "thermodynamics": {"method": "Our harmonic sums over the same r²SCAN+rVV10 modes of our DFT code, at constant volume.", "known_error": "They weren't checked against measurements. They leave out anharmonicity, expansion, the glass transition and the configurational entropy.", "heat_capacity_j_per_g_k": {"100 K": 0.159, "150 K": 0.226, "200 K": 0.278, "250 K": 0.317, "300 K": 0.345, "400 K": 0.382, "500 K": 0.404, "600 K": 0.417}, "vibrational_entropy_at_300_k_j_per_k_and_mole_of_atoms": 22.5, "zero_point_energy_mev_per_atom": 65.5}, "vibrations": {"method": "Our sums over the same harmonic r²SCAN+rVV10 modes and Allen–Feldman diffusivities of our DFT code, with the cells pooled. A participation ratio is 1 where all atoms share a mode's energy equally.", "known_error": "They weren't checked against measurements. In four cells of various glasses, VASP's wavenumbers agreed within about 5 cm⁻¹ (root mean square). So small a cell describes the lowest band poorly, and overstates a localised mode's participation ratio.", "columns": ["per cent of the modes", "their mean diffusivity in mm²/s", "per cent of the conductivity at 300 K", "their mean participation ratio at Γ", "per cent of the infrared intensity at Γ, by the Born charges of every cell"], "by_wavenumber_per_cm": {"0 to 100": [15.6, 0.296, 19.8, 0.14, 2.0], "100 to 200": [16.2, 0.346, 23.1, 0.35, 6.0], "200 to 300": [15.8, 0.332, 20.1, 0.39, 12.1], "300 to 400": [14.0, 0.306, 14.7, 0.37, 21.3], "400 to 500": [12.6, 0.297, 11.1, 0.32, 20.8], "500 to 600": [8.8, 0.289, 6.4, 0.27, 13.3], "600 to 700": [6.6, 0.207, 2.8, 0.2, 9.8], "700 to 800": [6.1, 0.15, 1.5, 0.14, 8.2], "800 to 900": [3.6, 0.095, 0.4, 0.07, 5.1], "900 to 1000": [0.6, 0.033, 0.0, 0.02, 1.2], "1000 to 1100": [0.1, 0.008, 0.0, 0.02, 0.2]}}, "dielectric_response": {"method": "Perturbation theory in r²SCAN+rVV10 by our DFT code, on a shifted 2×2×2 mesh, with the ions' part from the harmonic modes at Γ. One soft mode can dominate that part in a cell, so these are medians over every cell.", "known_error": "These weren't themselves checked against measurements. In 356 oxide cells both constants were a median 2% above those of a method in VASP, whose static constant erred by about 25% against measured oxides. That one was 1.6 to 1.8 times too high for five of nine films with much La or Zr, and only 0.4 to 0.6 of the four highest measured constants, those of Nb₂O₅, SrTa₂O₆, LaLuO₃ and a bismuth borate.", "electronic_dielectric_constant": 4.39, "static_dielectric_constant": 19.2, "mean_born_charges_e": {"Al": 2.87, "O": -2.42, "Pb": 2.94, "Zr": 4.9}}, "run_times": ["r²SCAN+rVV10 relaxation, perturbation theory with a field and Allen–Feldman sums in our DFT code, 6 runs (97 to 102 atoms): 497 to 701 s each on 16 vCPUs (AMD EPYC)."]}